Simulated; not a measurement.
{"material": "amorphous SiO₂/largely crystalline HfO₂ with an oxide layer of 50% Dy and 50% Zr, at 10.9×10¹⁴ cations/cm²", "family": "thinner and thicker dipole layers between amorphous silica and largely crystalline hafnia", "design": {"dopant": "Dy", "codopant": "Zr", "share": 50, "cations": 12}, "added_cations_1e14_per_cm2": {"Dy": 5.44, "Zr": 5.44}, "method": "Learned potentials made this structure. NEP89 quenched the two films, and PET-MAD relaxed them, and then, with every mass set to 25 u, melted the middle of the stack at 5000 K, held it at 3200 K for 4.5 ps, cooled it to 1400 K in 9 ps and then to 100 K, and relaxed it. r²SCAN in our DFT code at 500 eV (PAW, Γ point, dipole correction) then relaxed it for up to 12 steps, towards 0.12 eV/Å. Atoms tagged 0 stayed where the potentials put them, and those tagged 2 moved as one body. The undoped stacks' and crystalline oxides' values were calculated beforehand in our DFT code, with the same PAW files. A threshold shift is the vacuum step of a blank, which is the same stack with a layer of HfO₂, less this stack's. The learned potential is poor for open 4f shells, so it melted Y in place of Dy, and only the DFT relaxation tells the two apart. There Dy is trivalent, with its 4f electrons held in the core, so their levels are left out of the gap. The blank's layer has as many cations as this one. What HSE06 adds to the blank is taken from a blank with eight. No cell was tested for whether bonds still join the silica to the hafnia.", "check_against_measurements": "At this dose the method failed its check. With La, Al and Y, mean shifts from the blank were 0.37 V off, where predicting no shift gives 0.29, though the three came out in the measured order. From the stack with no layer, which wasn't the check's zero, they were 0.20 V off. The measured values were interpolated or scaled from other doses, and the other elements and quantities are unchecked at this one. Measured with Dy alone, in other stacks: about −0.25 V from a 1 nm cap, of which an unknown share reached the interface (Van Elshocht et al., Journal of Vacuum Science and Technology B 27, 209, 2009). No measured shift was compared for Zr.", "limits": "There is no silicon channel, gate metal or fixed charge, and the layer was put at the interface by hand. The potentials have no explicit long-range electrostatics. PET-MAD's energies favour large dipoles more than r²SCAN's do, so it probably exaggerates differences between layers. The slab's free faces can set its gap. The melt's height is fixed by an assumed volume for each oxide, which the added thickness mostly repeats.", "note": "This is one small glass. Its step scatters from glass to glass by 0.6 to 1.2 V, depending on the layer, so only the mean of many is a prediction. A state's shares are as our DFT code divides it among the atoms, and another division would give other shares.", "caution": "Some of these results are doubtful; see the notes after them.", "zero_of_the_shifts": "The blank only adds HfO₂ to HfO₂, which should shift nothing, yet its vacuum step lies 0.41 ± 0.05 V from that of the stack with no layer, for an unknown cause. So the zero of these shifts is unsure by about that much, and those from the blank were mostly more negative than the measured ones. This layer's mean shift is negative from the blank and positive from the stack with no layer, so the calculation doesn't show which way it moves a threshold.", "threshold_shift_of_all_cells_V": {"mean": -0.297, "standard_error": 0.068, "cells": 128, "mean_from_the_stack_with_no_layer": 0.113}, "r2SCAN": {"vacuum_step_hafnia_less_silica_eV": -1.231, "slab_gap_eV": 3.865, "highest_filled_state_shares": {"O": 0.94, "Si": 0.04, "Hf": 0.0, "Dy": 0.01, "Zr": 0.0}, "lowest_empty_state_shares": {"O": 0.38, "Si": 0.0, "Hf": 0.57, "Dy": 0.0, "Zr": 0.04}, "threshold_shift_V": 0.669, "largest_force_left_eV_per_angstrom": 0.1, "dopants": {"Dy": {"effective_coordination_number": 5.0, "oxygen_bond_angstrom": 2.223, "share_of_its_oxygens_on_Si": 0.69, "share_of_its_oxygens_on_Hf": 0.23}, "Zr": {"effective_coordination_number": 5.73, "oxygen_bond_angstrom": 2.11, "share_of_its_oxygens_on_Si": 0.29, "share_of_its_oxygens_on_Hf": 0.5}}, "Si_O_Si_bridges": 38, "oxygens_on_one_Si": 20, "O_O_bonds": 0}, "structure_from_the_learned_potentials": {"cell_angstrom": [10.5, 10.5, 31.0], "elements": "O O Si Si Si O O O Si O O Si O O Si O Si O Si Si O O O O O Si O Si O O O O Si O Si Si O O Si O O O O Si O O O O O O Si O O Si O O O O O O Si O Si O Si Si O O O Si Si O O O O O O O Hf O O Hf O Hf O Hf Hf O Hf O Hf Hf O O Hf O O O Hf O O O O O O Hf O O Hf O O Hf O O Hf O Hf O Hf O Hf Hf Hf O Hf O Hf O O O Hf O O O O O O O O O Hf O O Hf O O Dy O O O O O O Dy Zr O Dy Zr O O O Zr Zr Zr O Dy O O Zr O O Dy Dy O O O O", "tags": "111000111001100110111010000111100000001000100111101011110011111010111000221111211121221112211211222122211221112111112111122122111212121122111112111111111111111111111111111111111", "positions_angstrom": [[3.932, 1.152, 10.305], [5.334, 9.256, 10.916], [0.869, 6.681, 11.239], [5.177, 0.056, 7.057], [10.236, 8.836, 7.442], [8.065, 0.122, 8.756], [5.004, 4.142, 11.203], [0.91, 8.28, 11.808], [6.515, 6.94, 16.172], [1.141, 4.42, 7.836], [4.697, 5.555, 5.876], [1.183, 2.33, 12.099], [6.322, 8.422, 15.609], [2.021, 5.082, 5.471], [1.091, 3.98, 6.27], [9.116, 9.304, 17.065], [2.348, 9.079, 11.604], [6.965, 6.523, 7.019], [9.078, 10.054, 9.883], [4.788, 4.985, 9.714], [1.226, 6.383, 9.672], [5.476, 10.496, 8.62], [8.037, 6.845, 9.383], [4.266, 1.364, 6.657], [8.49, 2.088, 7.027], [3.159, 6.142, 6.002], [2.283, 10.496, 5.686], [5.321, 0.253, 10.177], [1.718, 5.853, 12.278], [9.491, 0.629, 10.983], [5.19, 6.502, 10.161], [9.384, 10.019, 6.646], [2.674, 8.983, 6.2], [4.204, 9.258, 6.777], [2.622, 1.268, 6.67], [8.585, 3.684, 6.683], [8.774, 4.814, 7.863], [2.877, 6.382, 7.589], [2.381, 1.034, 9.833], [6.706, 0.15, 6.45], [2.934, 7.616, 5.318], [1.292, 8.655, 7.031], [0.289, 7.305, 16.512], [8.154, 0.487, 7.178], [1.854, 2.555, 6.091], [8.593, 8.855, 10.967], [3.222, 4.667, 9.477], [2.968, 9.601, 12.989], [1.44, 2.198, 10.499], [9.471, 7.399, 7.25], [4.236, 3.345, 12.547], [7.084, 4.106, 6.092], [7.377, 6.802, 11.965], [10.222, 8.765, 15.957], [6.53, 1.099, 10.697], [3.195, 7.917, 10.871], [10.009, 3.853, 5.837], [5.543, 4.683, 8.24], [4.316, 4.504, 13.722], [7.739, 3.594, 13.347], [8.44, 7.208, 10.895], [4.978, 7.365, 12.746], [4.897, 7.512, 18.428], [2.164, 1.002, 8.229], [4.777, 7.727, 11.183], [2.068, 5.464, 8.652], [2.62, 3.044, 12.6], [1.914, 10.141, 10.477], [6.158, 5.735, 15.159], [8.352, 6.4, 7.882], [6.032, 5.204, 6.766], [10.206, 9.215, 9.023], [9.408, 3.35, 24.038], [1.902, 10.21, 23.419], [10.145, 1.772, 22.203], [3.941, 0.07, 15.7], [3.434, 4.956, 18.017], [4.547, 0.697, 19.157], [3.345, 8.611, 23.867], [0.429, 0.679, 19.979], [7.621, 4.529, 21.954], [8.351, 8.107, 18.695], [9.987, 8.694, 25.682], [5.862, 3.635, 22.62], [1.933, 1.616, 25.344], [3.114, 1.574, 23.681], [7.794, 10.292, 15.445], [5.058, 5.726, 22.69], [4.426, 1.406, 17.074], [4.162, 3.392, 23.833], [8.72, 1.431, 23.833], [0.67, 10.478, 21.798], [10.301, 5.415, 21.797], [6.844, 4.766, 24.578], [6.035, 0.171, 22.783], [2.468, 5.116, 21.839], [9.799, 7.044, 23.796], [7.246, 7.757, 25.609], [5.97, 6.63, 24.657], [9.192, 8.831, 14.652], [9.913, 10.185, 23.542], [1.538, 3.566, 23.544], [2.014, 8.662, 25.497], [6.781, 2.184, 23.604], [9.651, 6.644, 18.997], [0.659, 6.937, 25.257], [1.756, 6.826, 23.559], [2.225, 1.618, 21.79], [5.914, 7.408, 21.612], [3.053, 8.144, 21.94], [1.926, 5.041, 25.567], [6.424, 0.018, 19.356], [10.24, 4.92, 15.045], [8.931, 0.931, 13.842], [9.066, 1.455, 20.233], [6.163, 8.555, 18.532], [8.753, 5.254, 23.798], [7.499, 7.015, 20.369], [0.809, 3.542, 21.586], [2.786, 5.808, 15.712], [1.331, 7.052, 21.512], [3.056, 5.187, 23.858], [0.545, 3.399, 25.238], [2.685, 1.792, 18.156], [8.416, 8.554, 24.204], [9.929, 1.434, 25.526], [3.537, 2.014, 20.264], [9.725, 3.425, 20.353], [4.789, 6.763, 19.908], [7.412, 10.347, 24.202], [3.454, 5.133, 20.013], [9.949, 5.224, 25.578], [7.837, 0.748, 21.791], [5.43, 8.402, 23.42], [7.444, 7.029, 23.096], [7.951, 6.928, 16.928], [3.975, 6.777, 24.919], [4.341, 0.035, 24.105], [5.45, 6.432, 17.323], [5.886, 9.424, 21.116], [8.705, 5.251, 20.3], [4.793, 1.588, 21.971], [4.71, 3.656, 20.617], [0.721, 10.284, 25.132], [5.05, 2.073, 12.96], [8.175, 1.7, 15.909], [9.963, 9.9, 12.748], [8.368, 9.907, 19.538], [6.532, 10.411, 13.94], [8.148, 4.521, 18.542], [0.937, 9.732, 15.572], [0.204, 8.62, 21.338], [3.438, 2.805, 15.743], [2.087, 0.879, 14.846], [9.237, 3.058, 14.603], [6.412, 0.541, 17.276], [4.819, 9.179, 14.108], [2.014, 6.46, 17.496], [0.157, 3.299, 12.881], [0.647, 2.34, 15.852], [1.101, 0.91, 12.864], [0.86, 2.656, 17.813], [7.556, 2.693, 17.56], [9.43, 5.448, 16.911], [3.443, 7.919, 17.892], [7.133, 1.589, 12.594], [2.027, 3.469, 19.943], [7.171, 1.908, 19.479], [4.402, 4.544, 16.041], [0.7, 4.699, 17.662], [8.209, 4.082, 16.122], [1.667, 4.751, 14.012], [6.35, 5.372, 13.02], [1.909, 6.484, 19.65], [5.553, 3.167, 17.153], [9.785, 6.43, 11.316], [9.503, 2.024, 18.199]]}, "structure_after_r2SCAN": {"cell_angstrom": [10.5, 10.5, 31.0], "elements": "O O Si Si Si O O O Si O O Si O O Si O Si O Si Si O O O O O Si O Si O O O O Si O Si Si O O Si O O O O Si O O O O O O Si O O Si O O O O O O Si O Si O Si Si O O O Si Si O O O O O O O Hf O O Hf O Hf O Hf Hf O Hf O Hf Hf O O Hf O O O Hf O O O O O O Hf O O Hf O O Hf O O Hf O Hf O Hf O Hf Hf Hf O Hf O Hf O O O Hf O O O O O O O O O Hf O O Hf O O Dy O O O O O O Dy Zr O Dy Zr O O O Zr Zr Zr O Dy O O Zr O O Dy Dy O O O O", "tags": "111000111001100110111010000111100000001000100111101011110011111010111000221111211121221112211211222122211221112111112111122122111212121122111112111111111111111111111111111111111", "positions_angstrom": [[3.925, 1.097, 10.329], [5.453, 9.295, 10.957], [0.897, 6.668, 11.227], [5.177, 0.056, 7.057], [10.236, 8.836, 7.442], [8.065, 0.122, 8.756], [5.082, 4.117, 11.123], [1.02, 8.246, 11.801], [6.709, 7.015, 15.982], [1.141, 4.42, 7.836], [4.697, 5.555, 5.876], [1.282, 2.408, 12.012], [6.442, 8.491, 15.445], [2.021, 5.082, 5.471], [1.091, 3.98, 6.27], [9.337, 9.428, 16.872], [2.414, 9.09, 11.516], [6.965, 6.523, 7.019], [9.102, 10.09, 9.874], [4.802, 4.996, 9.694], [1.209, 6.395, 9.647], [5.476, 10.496, 8.62], [8.078, 6.862, 9.388], [4.266, 1.364, 6.657], [8.49, 2.088, 7.027], [3.159, 6.142, 6.002], [2.283, 10.496, 5.686], [5.355, 0.274, 10.172], [1.811, 5.816, 12.184], [9.474, 0.7, 10.961], [5.246, 6.501, 10.139], [9.384, 10.019, 6.646], [2.674, 8.983, 6.2], [4.204, 9.258, 6.777], [2.622, 1.268, 6.67], [8.585, 3.684, 6.683], [8.774, 4.814, 7.863], [2.877, 6.382, 7.589], [2.387, 1.03, 9.82], [6.706, 0.15, 6.45], [2.934, 7.616, 5.318], [1.292, 8.655, 7.031], [0.487, 7.412, 16.292], [8.154, 0.487, 7.178], [1.854, 2.555, 6.091], [8.679, 8.902, 10.974], [3.227, 4.698, 9.495], [3.072, 9.666, 12.859], [1.509, 2.27, 10.419], [9.471, 7.399, 7.25], [4.362, 3.339, 12.485], [7.084, 4.106, 6.092], [7.372, 6.956, 11.939], [10.357, 8.831, 15.716], [6.532, 1.21, 10.593], [3.296, 8.007, 10.709], [10.009, 3.853, 5.837], [5.543, 4.683, 8.24], [4.439, 4.534, 13.62], [7.869, 3.658, 13.187], [8.488, 7.267, 10.89], [4.96, 7.36, 12.69], [5.129, 7.622, 18.225], [2.164, 1.002, 8.229], [4.846, 7.754, 11.134], [2.068, 5.464, 8.652], [2.749, 3.029, 12.558], [1.838, 10.16, 10.45], [6.33, 5.797, 14.99], [8.352, 6.4, 7.882], [6.032, 5.204, 6.766], [10.206, 9.215, 9.023], [9.686, 3.5, 23.821], [2.18, 10.361, 23.202], [10.429, 1.931, 21.997], [4.093, 0.143, 15.519], [3.644, 5.065, 17.825], [4.778, 0.805, 18.96], [3.623, 8.761, 23.651], [0.667, 0.84, 19.759], [7.894, 4.674, 21.741], [8.575, 8.234, 18.494], [10.265, 8.844, 25.466], [6.133, 3.783, 22.402], [2.211, 1.766, 25.127], [3.392, 1.724, 23.464], [7.941, 10.427, 15.316], [5.338, 5.881, 22.494], [4.602, 1.487, 16.874], [4.44, 3.543, 23.617], [8.998, 1.581, 23.617], [0.942, 10.639, 21.583], [10.577, 5.572, 21.592], [7.122, 4.917, 24.362], [6.315, 0.328, 22.57], [2.74, 5.266, 21.629], [10.077, 7.194, 23.58], [7.524, 7.907, 25.392], [6.248, 6.781, 24.441], [9.255, 8.846, 14.483], [10.191, 10.336, 23.326], [1.816, 3.716, 23.328], [2.292, 8.812, 25.281], [7.061, 2.334, 23.373], [9.901, 6.789, 18.781], [0.937, 7.087, 25.041], [2.034, 6.976, 23.342], [2.504, 1.749, 21.569], [6.168, 7.563, 21.398], [3.336, 8.3, 21.725], [2.203, 5.191, 25.35], [6.652, 0.132, 19.109], [10.414, 5.011, 14.891], [9.09, 1.01, 13.753], [9.305, 1.598, 20.02], [6.394, 8.658, 18.328], [9.031, 5.404, 23.582], [7.752, 7.148, 20.167], [1.077, 3.693, 21.37], [2.983, 5.911, 15.55], [1.606, 7.206, 21.297], [3.334, 5.337, 23.642], [0.823, 3.549, 25.022], [2.895, 1.881, 17.986], [8.693, 8.704, 23.987], [10.207, 1.584, 25.309], [3.811, 2.152, 20.053], [10.004, 3.577, 20.139], [5.023, 6.902, 19.717], [7.69, 10.497, 23.985], [3.705, 5.266, 19.803], [10.227, 5.375, 25.362], [8.149, 0.88, 21.607], [5.708, 8.552, 23.204], [7.72, 7.189, 22.879], [8.161, 7.045, 16.714], [4.253, 6.927, 24.702], [4.619, 0.185, 23.889], [5.69, 6.497, 17.174], [6.168, 9.577, 20.908], [8.978, 5.403, 20.099], [5.064, 1.74, 21.764], [4.981, 3.812, 20.408], [0.999, 10.434, 24.915], [5.216, 2.1, 12.91], [8.331, 1.85, 15.77], [10.129, 9.955, 12.7], [8.6, 10.046, 19.315], [6.694, 10.513, 13.814], [8.366, 4.663, 18.374], [1.012, 9.811, 15.195], [0.489, 8.774, 21.131], [3.623, 2.895, 15.597], [2.255, 0.97, 14.662], [9.367, 3.172, 14.446], [6.599, 0.603, 17.055], [4.98, 9.259, 13.928], [2.216, 6.592, 17.305], [0.271, 3.393, 12.763], [0.861, 2.464, 15.677], [1.2, 0.988, 12.749], [1.081, 2.777, 17.639], [7.745, 2.868, 17.4], [9.64, 5.562, 16.724], [3.683, 8.025, 17.668], [7.324, 1.633, 12.442], [2.302, 3.607, 19.74], [7.384, 2.021, 19.296], [4.602, 4.638, 15.91], [0.914, 4.815, 17.48], [8.36, 4.24, 15.948], [1.86, 4.763, 13.958], [6.445, 5.381, 12.874], [2.163, 6.623, 19.448], [5.732, 3.253, 17.015], [9.807, 6.461, 11.351], [9.703, 2.187, 18.001]]}, "notes_on_the_results": {"known_limit": "Where our DFT code holds a lanthanide's 4f shell in the core, it uses pslibrary's PAW files with an added f projector. That projector was set by agreement with VASP, so a repeat in VASP isn't wholly independent. "}, "run_times": ["melt and quench of 2 cells with the learned potential PET-MAD, 64 runs (177 atoms): 2,281 to 5,021 s each on 4 vCPUs (AMD EPYC, Intel Xeon).", "r²SCAN relaxation in our DFT code, 128 runs (177 atoms): 111 to 1,542 s each on 16 vCPUs (AMD EPYC, Intel Xeon).", "HSE06 single point in our DFT code, 4 runs (177 atoms): 526 to 774 s each on 16 vCPUs (AMD EPYC)."]}